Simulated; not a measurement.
{"formula": "Au6InSb", "space_group": "P4/mmm", "property": "optical response and colour of a metal", "method": {"name": "r²SCAN", "program": "dft", "known_error": "In our tests on 21 metals, its reflectance near 633 nm missed the measured one by 4 percentage points in the median, but by 19 to 28 in copper, TiN and AuAl₂, and in an earlier test by 38 in VN."}, "notes": ["The spectrum is that of independent particles, without local fields or spin–orbit coupling. The free electrons' damping isn't calculated, but taken as 0.1 eV. The transitions between bands are smeared by 0.1 eV, and their lifetimes, which would smooth peaks and dips, are left out.", "A reflectance is a flat surface's at normal incidence, and the colour is that of its mirror reflection in daylight. They and ε are means over polarisations. The film is free-standing and has that mean ε, and the sunlight is AM1.5G. The sphere is far smaller than the wavelength, and a value for a range is a mean over photon energy.", "r²SCAN puts the filled d bands of Au too high, so any transitions from them begin too low, in a true metal by some tenths of an eV.", "The lowest plasmon is taken as the first energy at which ε₁ rises through zero with an ε₂ under 2, or under 5 if that zero is sharp."], "caution": "The crystal's structure or ground state is in some doubt; see the notes after the results.", "structure": {"cell": {"a": 4.175, "c": 8.712}, "sites": [["Au", "1a", 0, 0, 0], ["Au", "1b", 0, 0, 0.5], ["Au", "4i", 0, 0.5, 0.24], ["In", "1c", 0.5, 0.5, 0], ["Sb", "1d", 0.5, 0.5, 0.5]], "relaxed_in": "r²SCAN", "starting_structure": "a calculated one from the Alexandria database"}, "values": {"unscreened_plasma_energy_of_free_electrons_eV": 5.98, "least_unscreened_plasma_energy_over_polarisations_eV": 5.34, "polarisation_of_plasmon_and_onset": "across c", "lowest_plasmon_eV": null, "interband_onset_eV": null, "reflectance_percent": {"450 nm": 67, "550 nm": 70, "633 nm": 74, "650 nm": 74}, "permittivity_at_633_nm": {"ε1": -18, "ε2": 19}, "interband_ε2": {"0.5 eV": 111, "0.75 eV": 70, "1 eV": 49, "1.25 eV": 40, "1.5 eV": 33, "2 eV": 17, "3 eV": 7.8, "5 eV": 5.4}, "plasmonic_quality_−ε1/ε2_at_633_nm": 0.94, "colour_CIELAB": {"L*": 87, "a*": 1, "b*": 3, "C*": 4}, "sunlight_absorbed_by_an_opaque_piece_percent": 26, "daylight_through_a_10_nm_film_percent": 24, "width_of_hyperbolic_range_eV": 0.0, "absorption_of_a_small_sphere_in_water_um2_per_um3": {"400 to 700 nm": 17, "700 to 1350 nm": 2.8}, "mean_interband_ε2_from_800_to_2500_nm": 57}, "ground_state": {"method": "r²SCAN", "program": "dft", "energy_above_hull_meV_per_atom": 86, "magnetic_order": "none"}, "notes_on_the_results": {"notes": ["The free electrons' plasma energy is 5.98 eV (6.3 across c and 5.3 along c). The plasmon is given for light polarised across c, where the crystal conducts best. That polarisation's ε₁ first rises through zero at 10.38 eV, but with an ε₂ of 2.1 that is too damped to count as a plasmon. With such a loss a zero counts only if its width is under a fifth of its energy, and this one's width is 5.17 eV. That polarisation has no plasmon up to 22 eV.", "For light polarised across c, the ε₂ of the transitions between bands is already over 1 at 0.3 eV, the lowest energy that is looked at, so no onset is given.", "The absorption of a small sphere of it in water has no strong, clear peak between 0.5 and 5 eV, but rises to 86 μm² per μm³ by 5 eV. The sphere's plasmon needs ε₁ near −3.5 and a small ε₂.", "The remaining notes are on the crystal's structure and ground state.", "Another structure of this formula, one from Alexandria in space group I4/mmm, lies 27 meV per atom below the crystal."]}, "run_times": {"this_property": ["r²SCAN single point with independent-particle optics (8 atoms, 384 k-points, 192-point k-mesh for the optics, 118 bands, k·p interpolation between the k-points): 76 s on 4 vCPUs (Intel Xeon)."]}}